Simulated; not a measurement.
{"material": "amorphous Sb₃₃Ag₁₁S₃₉Te₁₇", "nominal_atomic_percent": {"Ag": 11.0, "S": 39.0, "Sb": 33.0, "Te": 17.0}, "how_its_cells_were_made": "The learned potential PET-MAD-S 1.6 cooled 6 melts of about 100 atoms (starting temperature 1300 to 1600 K) at 14 to 17 K/ps, under 1 GPa and with its pressure corrected to DFT's, to 45% of their starting temperature, and then to 300 K in a few ps. VASP, in r²SCAN+rVV10 without spin, then relaxed each glass's atoms and volume at 0 K. The melts were cooled under a load, which was chosen to bring six trial glasses near their measured densities. So fast a quench leaves more disorder than a real glass has, and the composition may really crystallise or unmix.", "cells": 6, "density": {"method": "The volume that VASP's r²SCAN+rVV10 gave after the learned potential's quench.", "known_error": "It was about 4% under the measured density in 32 chalcogenide glasses and films.", "g_per_cm3": 5.07}, "thermal_conductivity": {"method": "Calculated by the harmonic theory of Allen and Feldman, in r²SCAN+rVV10 without spin, by our plane-wave PAW DFT code. That relaxed each cell's atoms again at its volume, to 0.003 eV/Å, and found its force constants by perturbation theory, at 420 eV and Γ. They were interpolated to 4×4×4 wavevectors, with the long-ranged forces of the Born charges. Those forces are left out in cells 1 and 3, and the levels there are smeared by 0.05 eV. A mode's diffusivity sums its couplings to the others by the heat flux, and we gave that sum's delta function a Gaussian's standard deviation of 0.37 to 0.39 meV, which is four spacings of the lower half of the modes. The modes have Bose–Einstein statistics, and the structure is frozen at every temperature. Anharmonicity, the long free paths of sound waves, any electrons' heat and a film's interfaces are left out.", "known_error": "It usually reads low, and it failed its check on changes. For about 35 chalcogenide glasses and films at room temperature, it gave a median of about 0.75 of the measured value, and 0.6 to 1.15 for eight in ten. Most bulk selenides read about 0.7, as did Ge₂Sb₂Te₅, the best-measured film, while one laboratory's films and two Te-rich glasses mostly read high. It followed the changes among bulk Ge–Ga–Se glasses, but among like tellurides it did worse than assuming none. Other temperatures are unchecked, and many such glasses soften or crystallise below 600 K.", "numerical_tests": "In tests on about ten chalcogenide cells, another k-point moved the value at 300 K by up to 4%, and the recommended 500 eV by about 1% at most. Leaving out the Born charges' forces lowered it by 2 to 6%. VASP's force constants, with our own sum, gave 7% more in one cell. Twice the atoms moved GeSe₂'s by −1 ± 3%.", "at_300_k_w_per_m_k": 0.173, "its_standard_error_over_the_cells": 0.003, "by_cell_at_300_k_w_per_m_k": {"1": 0.162, "2": 0.178, "3": 0.165, "4": 0.179, "5": 0.183, "6": 0.169}, "thermal_diffusivity_at_300_k_mm2_per_s": 0.124, "by_temperature_w_per_m_k": {"100 K": 0.15, "150 K": 0.162, "200 K": 0.168, "250 K": 0.171, "300 K": 0.173, "400 K": 0.175, "500 K": 0.175, "600 K": 0.176}, "notes_on_the_results": {"cautions": ["Cell 1: Its response to a field was very uneven, or off by over 10% by the program's estimate, so it was run again without the field.", "Cell 3: Its response to a field was very uneven, or off by over 10% by the program's estimate, so it was run again without the field."]}}, "minimum_thermal_conductivity": {"method": "Cahill and Pohl's formula, for comparison, with the speeds of sound from Voigt's averages of VASP's r²SCAN+rVV10 elastic constants. For those a learned potential proposed how the ions follow a strain.", "known_error": "It reads high. For about 35 chalcogenides, the value at 300 K was a median 1.3 times the measured one, and 1.1 to 2.1 for eight in ten. Such cells' Young's moduli average about 14% under the measured ones, so the speeds are probably a little low.", "longitudinal_and_transverse_speeds_km_per_s": [2.51, 1.31], "at_300_k_w_per_m_k": 0.3, "at_high_temperature_w_per_m_k": 0.31}, "thermodynamics": {"method": "Our harmonic sums over the same r²SCAN+rVV10 modes of our DFT code, at constant volume.", "known_error": "They weren't checked against measurements. They leave out anharmonicity, expansion, the glass transition and the configurational entropy.", "heat_capacity_j_per_g_k": {"100 K": 0.204, "150 K": 0.24, "200 K": 0.258, "250 K": 0.268, "300 K": 0.274, "400 K": 0.281, "500 K": 0.284, "600 K": 0.285}, "vibrational_entropy_at_300_k_j_per_k_and_mole_of_atoms": 42.4, "zero_point_energy_mev_per_atom": 26.2}, "vibrations": {"method": "Our sums over the same harmonic r²SCAN+rVV10 modes and Allen–Feldman diffusivities of our DFT code, with the cells pooled. A participation ratio is 1 where all atoms share a mode's energy equally.", "known_error": "They weren't checked against measurements. In four cells of various glasses, VASP's wavenumbers agreed within about 5 cm⁻¹ (root mean square). So small a cell describes the lowest band poorly, and overstates a localised mode's participation ratio.", "columns": ["per cent of the modes", "their mean diffusivity in mm²/s", "per cent of the conductivity at 300 K", "their mean participation ratio at Γ", "per cent of the infrared intensity at Γ, by the Born charges of cells 2, 4, 5 and 6"], "by_wavenumber_per_cm": {"0 to 20": [2.7, 0.425, 9.7, 0.25, 0.4], "20 to 40": [10.1, 0.262, 22.4, 0.33, 1.4], "40 to 60": [12.3, 0.204, 21.1, 0.39, 2.3], "60 to 80": [10.4, 0.157, 13.7, 0.38, 3.3], "80 to 100": [8.6, 0.113, 8.1, 0.34, 3.3], "100 to 120": [7.7, 0.087, 5.6, 0.28, 5.1], "120 to 140": [7.1, 0.065, 3.8, 0.22, 5.8], "140 to 160": [6.8, 0.055, 3.0, 0.19, 6.8], "160 to 180": [5.4, 0.047, 2.0, 0.14, 6.6], "180 to 200": [2.8, 0.039, 0.9, 0.08, 7.1], "200 to 220": [1.9, 0.03, 0.4, 0.06, 4.9], "220 to 240": [2.7, 0.046, 0.9, 0.07, 8.9], "240 to 260": [3.1, 0.065, 1.5, 0.1, 9.7], "260 to 280": [3.9, 0.063, 1.8, 0.12, 10.0], "280 to 300": [4.4, 0.051, 1.6, 0.11, 8.7], "300 to 320": [4.5, 0.06, 1.9, 0.13, 9.0], "320 to 340": [3.7, 0.044, 1.1, 0.1, 4.8], "340 to 360": [1.9, 0.017, 0.2, 0.06, 1.8]}}, "run_times": ["r²SCAN+rVV10 relaxation, perturbation theory with a field and Allen–Feldman sums in our DFT code, 6 runs (100 atoms): 2,760 to 3,269 s each on 16 vCPUs (AMD EPYC).", "r²SCAN+rVV10 relaxation, perturbation theory and Allen–Feldman sums in our DFT code, 2 runs (100 atoms): 2,765 to 2,932 s each on 16 vCPUs (AMD EPYC)."]}